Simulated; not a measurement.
{"formula": "BaBiO3", "space_group": "Pm-3m", "property": "plasma frequency and Fermi velocity", "method": {"name": "r²SCAN", "program": "The DFT code and BoltzTraP2 26.3.1", "known_error": "In our tests on 28 metals, its plasma frequencies missed the measured ones by 13% in the median and were mostly too high, most of all in the magnets Fe and FeSn, at 1.7 and 2.6 times the measured."}, "notes": ["BoltzTraP2 interpolated the bands from 110 irreducible k-points. The sums over the Fermi surface are at 300 K, without spin–orbit coupling. The plasma frequency is Drude's, unscreened. All electrons are taken to have one mean free path λ, which isn't calculated. Correlations that make electrons heavier are left out."], "caution": "The crystal's structure or ground state is in some doubt; see the notes after the results.", "structure": {"cell": {"a": 4.37}, "sites": [["Ba", "1a", 0, 0, 0], ["Bi", "1b", 0.5, 0.5, 0.5], ["O", "3c", 0, 0.5, 0.5]], "relaxed_in": "r²SCAN", "starting_structure": "a calculated one from the Materials Project"}, "values": {"plasma_frequency_eV": 4.06, "rms_fermi_velocity_1e5_m_per_s": 8.1, "resistivity_times_mean_free_path_1e-16_ohm_m2": 26.1}, "ground_state": {"method": "r²SCAN", "program": "dft", "energy_above_hull_meV_per_atom": 27, "magnetic_order": "none"}, "notes_on_the_results": {"notes": ["The remaining notes are on the crystal's structure and ground state.", "The crystal lies 27 meV per atom above another structure of this formula, a measured one (COD 2100570) in space group C2/m.", "By the formula's charges, its Bi has a partly filled s shell, so in the real crystal those ions may split into two valences and open a gap. In our tests BaBiO₃, SrBiO₃ and BiO₂ were metals with one Bi site, but had gaps in lower forms with two."]}, "run_times": {"this_property": ["r²SCAN single point with band energies, 3 runs (5 atoms, 9×9×9 k-mesh): from 3 s (bands at 44 k-points) to 6 s (bands at 320 k-points) on 4 vCPUs (AMD EPYC), summing to 13 s.", "BoltzTraP2, band interpolation and Boltzmann transport, 2 runs (5 atoms, 1 band): 5 s (44 irreducible k-points) and 5 s (110 irreducible k-points) on 4 vCPUs (Intel Xeon).", "Together these used 92 vCPU-seconds."]}}